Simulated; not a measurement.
{"formula": "Sr2PbF8", "space_group": "Cm", "property": "Bader charges", "method": {"name": "r²SCAN, with Bader's analysis of the density", "program": "our DFT code", "known_error": "In our tests on over 100 crystals, our DFT code's and VASP's mean charges of an element differed by 0.01 e in the median, and by about 0.3 e at most, in perchlorates, where our DFT code's match a calculation with all the electrons."}, "notes": ["Sites are numbered by element in the order of the structure's list, and are given only where an element's atoms differ by 0.05 e or more.", "A Bader charge is not an oxidation state: in a salt it's usually smaller, and in an alloy it also counts how the atoms share the space.", "Our own script averages the atoms' charges, and gives any maximum of the density on a bond between two like atoms of a non-metal or metalloid to those atoms.", "The values leave out spin–orbit coupling.", "The remaining notes are on the crystal's structure and ground state.", "The gap of a halide in r²SCAN is typically 25 to 35% too narrow, by our tests."], "values": {"mean_charges_e": {"Sr": 1.75, "Pb": 2.53, "F": -0.75}, "charges_of_unlike_sites_e": {"F1": -0.74, "F2": -0.72, "F3": -0.85, "F4": -0.72, "F5": -0.71}, "mean_basin_volumes_Å3": {"Sr": 16.2, "Pb": 12.3, "F": 13.2}}, "structure": {"cell": {"a": 6.459, "b": 14.008, "c": 4.12, "beta": 126.39}, "sites": [["Sr", "4b", 0, 0.1742, 0], ["Pb", "2a", 0.4904, 0, 0.0639], ["F", "2a", 0.1755, 0, 0.1125], ["F", "2a", 0.6464, 0, 0.6988], ["F", "4b", 0.0066, 0.2773, 0.497], ["F", "4b", 0.2782, 0.396, 0.3069], ["F", "4b", 0.2788, 0.1202, 0.7493]], "relaxed_in": "r²SCAN", "starting_structure": "a calculated one from the Alexandria database"}, "ground_state": {"method": "r²SCAN", "program": "our DFT code", "energy_above_hull_meV_per_atom": 33, "magnetic_order": "none"}, "notes_on_the_results": {"notes": ["The remaining notes are on the crystal's structure and ground state.", "The crystal's relaxation began in space group P1 with 11 atoms in the primitive cell, and ended within 0.03 Å of the higher symmetry of space group Cm."]}, "run_times": {"this_property": ["Our DFT code, r²SCAN single point with Bader charges (11 atoms, 300 k-points): 11 s on 16 vCPUs (AMD EPYC)."]}}